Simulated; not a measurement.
{"formula": "CuMgInF6", "space_group": "P4_2nm", "property": "Bader charges", "method": {"name": "r²SCAN, with Bader's analysis of the density", "program": "our DFT code", "known_error": "In our tests on over 100 crystals, our DFT code's and VASP's mean charges of an element differed by 0.01 e in the median, and by about 0.3 e at most, in perchlorates, where our DFT code's match a calculation with all the electrons."}, "notes": ["A Bader charge is not an oxidation state: in a salt it's usually smaller, and in an alloy it also counts how the atoms share the space.", "Our own script averages the atoms' charges, and gives any maximum of the density on a bond between two like atoms of a non-metal or metalloid to those atoms.", "Electrons between the atoms, as in an electride, count as an atom's unless the density has a maximum there.", "The remaining notes are on the crystal's structure and ground state.", "r²SCAN puts Cu's and Ag's filled d levels too high, so such a compound's gap is typically 1 to 2 eV too narrow, and can close."], "structure": {"cell": {"a": 4.847, "c": 9.716}, "sites": [["Cu", "2a", 0, 0, 0], ["Mg", "2a", 0, 0, 0.3332], ["In", "2a", 0, 0, 0.6682], ["F", "4c", 0.1872, 0.1872, 0.4952], ["F", "4c", 0.198, 0.198, 0.1833], ["F", "4c", 0.2124, 0.2124, 0.8224]], "relaxed_in": "r²SCAN", "starting_structure": "a calculated one from the Alexandria database"}, "values": {"mean_charges_e": {"Cu": 0.87, "Mg": 1.8, "In": 2.19, "F": -0.81}, "mean_basin_volumes_Å3": {"Cu": 12.4, "Mg": 4.6, "In": 11.4, "F": 14.3}}, "ground_state": {"method": "r²SCAN", "program": "our DFT code", "energy_above_hull_meV_per_atom": 108, "magnetic_order": "none"}, "run_times": {"this_property": ["Our DFT code, r²SCAN single point with Bader charges (18 atoms, 384 k-points): 42 s on 4 vCPUs (AMD EPYC)."]}}